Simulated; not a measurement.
{"formula": "Sc2NbCo2", "space_group": "Immm", "property": "altermagnetism and spin splitting", "method": {"name": "r²SCAN", "program": "dft", "known_error": "Its classing of a given order agreed with a second analysis for all 137 antiferromagnets in our tests, so it is as sure as the calculated order and structure."}, "notes": ["The remaining notes are on the crystal's structure and ground state.", "r²SCAN puts the magnetic metals Cr, Fe and Co too low in energy beside many of their compounds, so one that has been made can seem unstable, most of all where that element is among its competing phases."], "caution": "The crystal's structure or ground state is in some doubt; see the notes after the results.", "structure": {"cell": {"a": 3.828, "b": 5.221, "c": 8.44}, "sites": [["Sc", "4i", 0, 0, 0.294], ["Nb", "2b", 0, 0.5, 0.5], ["Co", "4g", 0, 0.2852, 0]], "relaxed_in": "r²SCAN", "starting_structure": "a calculated one from the Alexandria database"}, "values": {"is_altermagnet": false, "largest_spin_moment_within_a_sphere_μB": 0.56}, "ground_state": {"method": "r²SCAN", "program": "dft", "energy_above_hull_meV_per_atom": 125, "magnetic_order": "antiferromagnetic", "kind_of_order_is_decided_in_this_method": false}, "notes_on_the_results": {"notes": ["In the calculated order, spins are parallel out to 2.98 Å, and opposed in all of the Co–Co pairs at 3.83 Å and in all at 4.44 Å. The real crystal's pattern can be another.", "It isn't an altermagnet, since a translation takes one spin's atoms to the other's, which makes the two spins' bands the same at every k-point. None of the orders that were searched is one.", "The remaining notes are on the crystal's structure and ground state.", "The magnetic order is undecided, since the lowest states are too close to rank with confidence. DFT often gives a metal weak moments that the real one lacks, so this one's may not be real."]}}